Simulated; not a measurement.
{"formula": "Ba3Pt2ZrO9", "space_group": "P6_3/mmc", "property": "electronic permittivity and Born charges", "method": {"name": "HSE06 perturbation theory, with the ions held, on the structure from r²SCAN", "program": "dft", "known_error": "In our tests of HSE06 on 19 crystals without moments, the electronic permittivity was typically 2% from the measured one, and at worst 35% too low."}, "notes": ["The indices and the reflectance, at normal incidence, hold well below the gap and above the vibrations, and the polarisability is by Clausius and Mossotti's relation. A single permittivity is a mean over directions, and the single index and the reflectance follow from the mean electronic permittivity. The principal indices are listed lowest first, and the birefringence is their spread.", "Tensors have x along a and y in the plane of a and b, and a Born tensor is that of the atom at its site's listed position, with a row for each direction of the field. An element's sites are numbered in the structure's order.", "The structure's stability wasn't tested in HSE06.", "The values leave out spin–orbit coupling.", "The remaining notes are on the crystal's structure and ground state.", "In our tests on compounds of Rh, Ir, Pd, Pt or Au with oxygen or a halogen, the gap in r²SCAN was typically 30 to 50% narrower than HSE06's, which may itself be too wide.", "With spin–orbit coupling a gap in r²SCAN is usually too narrow, so it needn't be nearer the real one than the gap without."], "caution": "The crystal's structure or ground state is in some doubt; see the notes after the results.", "structure": {"cell": {"a": 5.809, "c": 14.701}, "sites": [["Ba", "2b", 0, 0, 0.25], ["Ba", "4f", "1/3", "2/3", 0.0907], ["Pt", "4f", "1/3", "2/3", 0.6575], ["Zr", "2a", 0, 0, 0], ["O", "6h", 0.516, 0.032, 0.25], ["O", "12k", 0.1686, 0.3372, 0.5805]], "relaxed_in": "r²SCAN", "starting_structure": "a guess, made by putting other elements into another crystal's structure, and relaxing or resizing it with learned potentials"}, "values": {"electronic_permittivity": 4.79, "refractive_index": 2.19, "principal_refractive_indices": [2.13, 2.13, 2.3], "birefringence": 0.17, "reflectance_below_the_gap": 0.139, "electronic_polarisability_Å3_per_formula_unit": 28.6, "electronic_permittivity_tensor": [[4.54, 0, 0], [0, 4.54, 0], [0, 0, 5.29]], "born_charges_e": [{"site": "Ba1", "mean": 2.69, "tensor": [[2.83, 0, 0], [0, 2.83, 0], [0, 0, 2.42]]}, {"site": "Ba2", "mean": 2.99, "tensor": [[3.08, 0, 0], [0, 3.08, 0], [0, 0, 2.82]]}, {"site": "Pt", "mean": 2.86, "tensor": [[2.29, 0, 0], [0, 2.29, 0], [0, 0, 4.01]]}, {"site": "Zr", "mean": 6.76, "tensor": [[6.55, 0, 0], [0, 6.55, 0], [0, 0, 7.2]]}, {"site": "O1", "mean": -1.96, "tensor": [[-1.13, 0, 0], [0, -2.54, 0], [0, 0, -2.22]]}, {"site": "O2", "mean": -2.55, "tensor": [[-1.58, 0, 0], [0, -3.28, -1.25], [0, -1.69, -2.77]]}]}, "ground_state": {"method": "r²SCAN", "program": "dft", "energy_above_hull_meV_per_atom": 0, "magnetic_order": "none"}, "notes_on_the_results": {"notes": ["The remaining notes are on the crystal's structure and ground state.", "The ground state's band edges weren't searched for again with spin–orbit coupling, so its gap with that may be too wide."]}, "run_times": {"this_property": ["HSE06 single point (30 atoms, 18 k-points): 25 s on 16 vCPUs (Intel Xeon).", "HSE06 DFPT permittivity and Born charges with their ground state (30 atoms, 18 k-points, further k-points of its own for the field's response): 76 s on 32 vCPUs (Intel Xeon).", "Together these used 47 vCPU-minutes."]}}